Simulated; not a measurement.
{"formula": "HfIn2", "space_group": "Cmmm", "property": "relaxed structure and formation energy", "method": {"name": "r²SCAN", "program": "dft", "known_error": "On alloys and other crystals with few anions or none in our tests, it missed measured formation enthalpies by 0.05 eV per atom and volumes by 1.5% on average. Its competing phases and elements may have used any of our builds. Put on one zero, their energies agreed within 0.13 meV per atom in nine of ten, but about one magnetic run in fifty ended in another state."}, "notes": ["A learned potential took the relaxation's first steps, and DFT finished it. No distortion of lower symmetry was looked for, except any that an order of spins or orbitals brings, so the crystal may be unstable against one.", "The values with spin–orbit coupling rest on a further run, with no atom moved. All the others leave it out.", "The hull is built from a list of measured and predicted phases of these elements, in the same method. Most of those were relaxed by a learned potential and then loosely by DFT, which in a few left the potential's cell as it was.", "In our tests the cohesive energies of 22 transition metals missed by 0.4 eV per atom on average, and a compound carries its elements' errors in proportion.", "The states at the Fermi level are averaged over about 0.1 eV.", "A label such as In1 counts that element's sites, in the structure's order.", "The formation energy is relative to hcp Hf and tetragonal In."], "values": {"formation_energy_eV_per_atom": -0.224, "energy_above_hull_meV_per_atom": 28, "cohesive_energy_eV_per_atom": 3.94, "band_gap_eV": 0.0, "states_at_fermi_level_per_eV_per_atom": 0.33, "unenhanced_sommerfeld_coefficient_mJ_per_K2_per_mol_of_atoms": 0.77, "density_g_per_cm3": 10.39, "volume_Å3_per_atom": 21.75, "magnetic_order": "none", "formation_energy_with_spin_orbit_eV_per_atom": -0.229, "band_gap_with_spin_orbit_eV": 0.0, "states_at_fermi_level_with_spin_orbit_per_eV_per_atom": 0.33, "dimensions_of_bonding": 3, "is_polar": false, "nearest_neighbours_Å": {"In–In": 2.95, "Hf–In": 3.03}, "neighbours": {"Hf": "10 In at 3.03 to 3.19 Å and 2 Hf at 3.32 Å [cuboctahedron]", "In1": "4 Hf at 3.03 Å and 8 In (4 at 3.10 and 4 at 3.26 Å) [cuboctahedron]", "In2": "4 Hf at 3.08 Å and 8 In (4 at 3.10 and 4 at 3.21 Å) [cuboctahedron]", "In3": "6 In (2 at 2.95, 2 at 3.21 and 2 at 3.26 Å) and 6 Hf (4 at 3.12 and 2 at 3.19 Å) [cuboctahedron]"}, "lowest_mixture_of_other_formulas": [{"formula": "Hf2In5", "space_group": "P4/mbm", "share_of_atoms": 0.778, "formation_energy_eV_per_atom": -0.251, "structure_is_from": "the Materials Project"}, {"formula": "HfIn", "space_group": "P4/mmm", "share_of_atoms": 0.222, "formation_energy_eV_per_atom": -0.257, "structure_is_by_analogy": true}], "energy_above_that_mixture_meV_per_atom": 28}, "structure": {"cell": {"a": 4.314, "b": 13.551, "c": 4.465}, "sites": [["Hf", "4i", 0, 0.3433, 0], ["In", "2a", 0, 0, 0], ["In", "2c", 0.5, 0, 0.5], ["In", "4j", 0, 0.1756, 0.5]], "relaxed_in": "r²SCAN", "before_relaxation": {"source": "a calculated one from the Open Quantum Materials Database", "space_group": "Cmmm", "cell": {"a": 4.315, "b": 13.668, "c": 4.478}, "sites": [["Hf", "4i", 0, 0.3419, 0], ["In", "2a", 0, 0, 0], ["In", "2c", 0.5, 0, 0.5], ["In", "4j", 0, 0.1747, 0.5]]}}, "notes_on_the_results": {"notes": ["Another structure of this formula, one built by analogy with a form of ZrIn₂, in space group I4_1/amd, is level with the crystal, and has nearly the same volume.", "No lower state came from starting with parallel spins."]}, "run_times": {"relaxation_and_ground_state": ["The learned potential PET-MAD, first guess at the structure, which DFT may not use (6 atoms): 12 s on 4 vCPUs (Intel Xeon).", "r²SCAN single point, 5 runs (6 atoms): from 9 s (240 k-points, light settings) to 30 s (672 k-points) on 4 vCPUs (Intel Xeon), summing to 82 s.", "r²SCAN relaxation (6 atoms, 288 k-points, 5 steps): 27 s on 4 vCPUs (Intel Xeon).", "r²SCAN single point with band energies (6 atoms, 324 k-points, bands at 286 k-points): 7 s on 16 vCPUs (AMD EPYC).", "r²SCAN single point with density of states (6 atoms, 189 k-points, 1,512-point k-mesh for the density of states): 21 s on 4 vCPUs (Intel Xeon).", "r²SCAN+SOC single point with density of states (6 atoms, 189 k-points, 1,512-point k-mesh for the density of states): 47 s on 16 vCPUs (Intel Xeon).", "Together these used 24 vCPU-minutes."]}}